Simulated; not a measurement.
{"title": "On α-AlF₃(01-12) with one added AlF₃ unit, one Al atom takes 2 HCOO in exchange for the surface's halide", "sort": "ligand exchange", "process": "A model of a step in thermal atomic layer etching. Materials and reagents are varied systematically, so this pair needn't be a known or workable etch.", "surface": "α-AlF₃(01-12) with one added AlF₃ unit. The reacting atom is the added Al. It starts with 5 F as neighbours, of which 1 F is terminal.", "notation": "Each energy is that of its equation's right side less the left, so it's negative where energy is released. What isn't in square brackets is a gas.", "series": [{"series": "On fluorides and fluorinated surfaces, a metal atom takes 2 HCOO in exchange for the surface's halide", "what_changes": "the surface", "here": "α-AlF₃(01-12) with one added AlF₃ unit"}, {"series": "On surfaces of AlF₃, a metal atom takes 2 HCOO in exchange for the surface's halide", "what_changes": "the face or the site", "here": "α-AlF₃(01-12) with one added AlF₃ unit"}, {"series": "On α-AlF₃(01-12) with one added AlF₃ unit, one Al atom takes 2 of an anionic ligand in exchange for the surface's halide", "what_changes": "the ligand", "here": "HCOO"}, {"series": "On α-AlF₃(01-12) with one added AlF₃ unit, one Al atom takes one HCOO after another", "what_changes": "their number", "here": 2}], "method": {"slab": "The slab was cut from the crystal, at r²SCAN+rVV10's lattice, as a stoichiometric and nonpolar one whose ending the learned potential PET-MAD chose. Both its sides were relaxed in r²SCAN+rVV10 before its lowest atoms were held. One formula unit was then put on top, in the lowest place that the potential found, as a model of a rough surface. For this record DFT relaxed all but the 56 held atoms of the slab's 196 (Al₄₉F₁₄₇), in a periodic cell of 13.87 by 13.87 Å at 88° (1.92 nm²) that is 32.5 Å high.", "dft": "Plane-wave PAW DFT in our DFT code, with a cutoff of 570 eV (around which the plane waves fade out), the Γ point alone, Gaussian smearing of 0.02 eV and a dipole correction. Each gas is one molecule in a box, at the same cutoff. Structures were converged on r²SCAN+rVV10's own forces, to 0.03 eV/Å unless a doubt says otherwise, by our optimiser, in which a learned potential only chooses the next point. Each energy is then a single point with a search for lower electronic states, magnetic ones included. The values in HSE06-D3(BJ), rev-vdW-DF2, RPBE and ωB97M-V are such single points on r²SCAN+rVV10's structures, and not those methods' own minima or saddles. RPBE has no dispersion term, so can put a state that dispersion binds, as it does a large adsorbed molecule, far too high.", "search": "Each changed surface was searched with the potential PET-MAD-S 1.6, learned from r²SCAN without spin, with D3(BJ) added, in 144 to 480 relaxations from random starts, short hot dynamics, ligands placed anew and hops of anions. Only forms in which every ligand is whole and bonded to the reacting atom, and no other metal atom has moved by over 1.6 Å, were counted. Those counts include a deeper search, from new starts and with more moves of anions, for the surface with 2 HCOO on its Al atom and 2 F fewer and the surface without its Al atom and 3 F. The vacancy was also searched without the limit on moves, which gained 0.1 eV at most. More starts were then made from these states' forms and their relatives' (with other ligands, or more or fewer, on this slab or a like one), and most were first relaxed and ranked with a second learned potential. Such a start led DFT to the given form of [the surface with 1 HCOO on its Al atom and 1 F fewer]. This record's counts and times leave out that ranking, and the starts that weren't kept. Molecules' shapes and spins were searched with the learned potential OrbMol-v2. DFT relaxed the lowest one or few of each, and its own lowest is given. A lower form may exist.", "crystal": "The bulk crystal is AlF₃ in the space group R-3c, relaxed in r²SCAN+rVV10, with a 5×5×5 mesh of k-points."}, "known_errors": ["This sort missed our check against the temperatures at which chlorosilanes and TiCl₄ begin to etch fluoride powders, which tests only an order. Over 17 cases, the energy of an atom's whole removal from one flat face in r²SCAN+rVV10 put 28 of 38 like pairs (74%) in the measured order, where the mark was 75% and chance gives 50%. Those cases rest on seven slabs, and no other ligand or sort of surface was tested.", "A search with twice the effort and another seed led DFT to a form of one of the changed surfaces over 0.1 eV lower in 11 of 46 repeated cases (by up to 1.33 eV). Those repeats were made without any deeper search. On halides, slabs with 1.5 to 2.1 times the atoms changed 12 cases' energies by 0.076 eV on average (2.1% of their mean size), and by at most 0.22. VASP, on the same structures and where it found the same total moments, changed 26 cases' energies by 0.035 eV on average (1.3% of their mean size), and by at most 0.18. A finer k-mesh changed 24 cases' energies by 0.007 eV on average (0.2% of their mean size), and by at most 0.08.", "With two or more ligands on the atom, one search alone can miss a far lower form. ", "Molecules and crystals passed our check of the changes between like cases, against measured or tabulated enthalpies, which include the vibrations that these energies lack. r²SCAN+rVV10's mean errors, with their shares of the enthalpies' mean size, were 0.17 eV (5%) for 19 sublimations of halides, 0.10 eV (9%) for 13 gaseous dimers and adducts, 0.31 eV (33%) for 9 gas reactions that each exchange two to four F for Cl (half of it from InF₃ alone) and 0.33 eV (35%) for 4 reactions that form gaseous acetylacetonates. In the first two groups its values mostly lie above the enthalpies. On r²SCAN+rVV10's structures the four shares were 4, 8, 50 and 52% in HSE06-D3(BJ); 11, 10, 39 and 46% in rev-vdW-DF2; 43, 42, 41 and 53% in RPBE; 4, 5, 35 and 24% in ωB97M-V.", "Energies are electronic ones, extrapolated to no smearing, with no zero-point, thermal or entropy terms and no spin–orbit coupling. They hold for this slab and coverage, and the slab's size wasn't varied for this case.", "These are differences between minima. No barrier was calculated, nor any decomposition of the ligands, and each gas is the one written molecule, though some would condense or form larger ones."], "values": [{"quantity": "energy to take up the last ligand from its acid", "definition": "[the surface with 1 HCOO on its Al atom and 1 F fewer] + HCOOH → [the surface with 2 HCOO on its Al atom and 2 F fewer] + HF", "eV": {"r²SCAN+rVV10": -0.53, "HSE06-D3(BJ)": -0.49, "rev-vdW-DF2": -0.42, "RPBE": -0.01, "ωB97M-V": -0.54}, "agreement": "The 4 methods with dispersion agree on the sign, and span 0.12 eV, or 23% of r²SCAN+rVV10's value."}, {"quantity": "energy for the atom to leave with its ligands", "definition": "[the surface with 2 HCOO on its Al atom and 2 F fewer] → [the surface without its Al atom and 3 F] + AlF(HCOO)₂", "eV": {"r²SCAN+rVV10": 4.37, "HSE06-D3(BJ)": 4.05, "rev-vdW-DF2": 3.76, "RPBE": 2.21, "ωB97M-V": 4.27}, "agreement": "The 4 methods with dispersion agree on the sign, and span 0.61 eV, or 14% of r²SCAN+rVV10's value. RPBE, without dispersion, has the same sign as r²SCAN+rVV10."}, {"quantity": "energy for the atom to leave as its plain halide", "definition": "[the starting surface] → [the surface without its Al atom and 3 F] + AlF₃", "eV": {"r²SCAN+rVV10": 3.51, "HSE06-D3(BJ)": 3.19, "rev-vdW-DF2": 2.85, "RPBE": 1.82, "ωB97M-V": 3.32}, "agreement": "The 4 methods with dispersion agree on the sign, and span 0.66 eV, or 19% of r²SCAN+rVV10's value. RPBE, without dispersion, has the same sign as r²SCAN+rVV10."}, {"quantity": "energy of the whole removal from this site", "definition": "[the starting surface] + 2 HCOOH → [the surface without its Al atom and 3 F] + AlF(HCOO)₂ + 2 HF", "eV": {"r²SCAN+rVV10": 3.28, "HSE06-D3(BJ)": 2.97, "rev-vdW-DF2": 2.77, "RPBE": 1.92, "ωB97M-V": 3.1}, "agreement": "The 4 methods with dispersion agree on the sign, and span 0.51 eV, or 16% of r²SCAN+rVV10's value. RPBE, without dispersion, has the same sign as r²SCAN+rVV10."}, {"quantity": "energy of the whole removal from the bulk crystal", "definition": "[one Al atom's share of the bulk crystal] + 2 HCOOH → AlF(HCOO)₂ + 2 HF", "eV": {"r²SCAN+rVV10": 3.2, "HSE06-D3(BJ)": 2.92, "rev-vdW-DF2": 2.75, "RPBE": 1.92, "ωB97M-V": 3.04}, "agreement": "The 4 methods with dispersion agree on the sign, and span 0.45 eV, or 14% of r²SCAN+rVV10's value. RPBE, without dispersion, has the same sign as r²SCAN+rVV10."}], "notes": ["In the search for the surface with 1 HCOO on its Al atom and 1 F fewer, the learned potential met a form 0.51 eV below the given one, in which a ligand was no longer bonded to the reacting atom, and which DFT didn't calculate. That form was passed over, so the state may be metastable.", "With 1 HCOO, the Al atom has moved 4.6 Å from its site.", "With 2 HCOO, the Al atom has moved 3.7 Å from its site."], "states": {"about": "All of these are r²SCAN+rVV10's, unless a key names another method. An atom's number is its place in the cell, and a bonded neighbour is any atom within about 1.3 times the sum of the covalent radii. A slab's gap and edges are those of the whole thin slab at its k-points, surface states and underside included, so they aren't the material's own. Where a molecule has no bound empty level, its LUMO is a state of its box. The dipole is the whole cell's, and is positive where its positive end is on top. Numbers differ from state to state. Positions are those of the reacting atom, its ligands and their bonded neighbours, or of the atoms around a vacancy, with the vacuum along +z.", "each": [{"state": "the starting surface", "formula": "Al₄₉F₁₄₇", "bonded_neighbours_Å": {"Al193": "F195 1.63, F181 1.83, F196 1.84, F194 1.84, F183 1.85"}, "bonds_that_tie_it_to_the_surface_Å": {"Al193": [1.83, 1.84, 1.84, 1.85]}, "bader_charges_e": {"Al193": 2.64}, "gap_eV": {"r²SCAN+rVV10": 6.67, "HSE06-D3(BJ)": 8.11}, "band_edges_from_the_vacuum_eV": {"r²SCAN+rVV10": {"highest_filled": -9.94, "lowest_empty": -3.27}, "HSE06-D3(BJ)": {"highest_filled": -11.13, "lowest_empty": -3.02}}, "dipole_e_Å": 0.18, "positions_Å": "F181 3.50 0.83 16.38; F183 1.04 3.36 16.57; Al193 2.30 2.06 16.99; F194 1.07 0.82 16.41; F195 2.34 2.02 18.61; F196 3.59 3.25 16.41"}, {"state": "the surface with 1 HCOO on its Al atom and 1 F fewer", "formula": "Al₄₉CHO₂F₁₄₆", "other_starts_relaxed_by_dft_lie_higher_by_eV": [0.33, 0.53, 0.6], "bonded_neighbours_Å": {"Al193": "F195 1.62, F194 1.72, F178 1.76, O198 1.73"}, "bonds_that_tie_it_to_the_surface_Å": {"Al193": [1.72, 1.76]}, "ligands'_bonds_to_metal_atoms_Å": ["HCOO: O196–Al47 1.86, O198–Al193 1.73"], "rise_from_its_starting_place_Å": 0.5, "bader_charges_e": {"Al193": 2.63, "O196": -1.32, "O198": -1.42, "sum over the ligands": -0.84}, "gap_eV": {"r²SCAN+rVV10": 6.21, "HSE06-D3(BJ)": 7.87}, "dipole_e_Å": 0.75}, {"state": "the surface with 2 HCOO on its Al atom and 2 F fewer", "formula": "Al₄₉C₂H₂O₄F₁₄₅", "other_starts_relaxed_by_dft_lie_higher_by_eV": [0.2, 0.57], "bonded_neighbours_Å": {"Al191": "F193 1.64, F192 1.82, F182 1.86, O197 1.81, O201 1.86"}, "bonds_that_tie_it_to_the_surface_Å": {"Al191": [1.82, 1.86]}, "ligands'_bonds_to_metal_atoms_Å": ["HCOO: O195–Al42 1.83, O197–Al191 1.81", "HCOO: O199–Al35 1.82, O201–Al191 1.86"], "rise_from_its_starting_place_Å": 0.57, "bader_charges_e": {"Al191": 2.63, "O195": -1.35, "O197": -1.38, "O199": -1.38, "O201": -1.35, "sum over the ligands": -1.7}, "gap_eV": {"r²SCAN+rVV10": 6.23, "HSE06-D3(BJ)": 7.68}, "band_edges_from_the_vacuum_eV": {"r²SCAN+rVV10": {"highest_filled": -9.19, "lowest_empty": -2.96}, "HSE06-D3(BJ)": {"highest_filled": -10.15, "lowest_empty": -2.48}}, "dipole_e_Å": 0.79, "positions_Å": "Al35 3.89 0.40 14.81; Al42 3.80 -3.10 14.71; F182 0.25 -2.54 16.46; Al191 1.30 -1.47 17.55; F192 0.90 -0.15 16.37; F193 0.28 -1.34 18.82; O195 4.17 -3.45 16.46; C196 3.49 -3.49 17.51; O197 2.41 -2.88 17.72; H198 3.87 -4.12 18.33; O199 3.72 0.91 16.55; C200 3.44 0.57 17.73; O201 2.71 -0.38 18.08; H202 3.88 1.18 18.53"}, {"state": "HCOOH", "formula": "CH₂O₂", "bonded_neighbours_Å": {"H1": "O2 0.97"}, "bader_charges_e": {"H1": 0.59, "O4": -1.21}}, {"state": "HF", "formula": "HF", "bonded_neighbours_Å": {"H1": "F2 0.92"}, "bader_charges_e": {"H1": 0.72, "F2": -0.72}}, {"state": "the surface without its Al atom and 3 F", "formula": "Al₄₈F₁₄₄", "bonded_neighbours_Å": {"F180": "Al35 1.66", "F192": "Al45 1.66", "Al45": "F192 1.66, F173 1.84, F169 1.84, F182 1.85, F174 1.86, F168 1.90", "Al34": "F150 1.73, F173 1.76, F149 1.76, F148 1.76, F152 1.76", "Al47": "F146 1.73, F65 1.75, F169 1.76, F145 1.76, F175 1.76", "F182": "Al16 1.76, Al45 1.85", "Al16": "F101 1.73, F102 1.75, F100 1.76, F182 1.76, F103 1.76"}, "gap_eV": {"r²SCAN+rVV10": 6.76, "HSE06-D3(BJ)": 8.2}, "dipole_e_Å": 0.0, "positions_Å": "Al16 -2.95 3.88 14.53; Al34 3.98 3.88 14.53; Al45 0.55 3.86 14.92; Al47 0.38 0.41 14.53; F180 3.59 0.81 16.50; F182 -1.21 4.09 14.41; F192 0.24 4.27 16.49"}, {"state": "AlF(HCOO)₂", "formula": "AlC₂H₂O₄F", "bonded_neighbours_Å": {"Al1": "F2 1.64, O9 1.88, O3 1.88, O5 1.95, O7 1.95, C8 2.23, C4 2.23"}, "bader_charges_e": {"Al1": 2.58, "F2": -0.88, "O3": -1.33, "O5": -1.31, "O7": -1.31, "O9": -1.33}, "homo_lumo_gap_eV": {"r²SCAN+rVV10": 6.32, "HSE06-D3(BJ)": 7.7}, "positions_Å": "Al1 8.32 9.30 9.37; F2 8.91 10.21 10.60; O3 9.09 9.45 7.66; C4 8.19 10.31 7.38; O5 7.34 10.56 8.27; H6 8.17 10.79 6.40; O7 8.97 7.50 9.76; C8 7.76 7.19 9.88; O9 6.90 8.11 9.69; H10 7.44 6.18 10.14"}, {"state": "AlF₃", "formula": "AlF₃", "bonded_neighbours_Å": {"Al1": "F4 1.63, F3 1.63, F2 1.63"}, "bader_charges_e": {"Al1": 2.6, "F4": -0.87}}]}, "run_times": ["r²SCAN+rVV10 relaxation in our DFT code, with the learned potential PET-MAD choosing the steps, 10 runs (192 to 202 atoms): 95 to 624 s each on 16 vCPUs (AMD EPYC, AMD EPYC 9755, Intel Xeon).", "r²SCAN+rVV10 single point in our DFT code, with a search for lower electronic states, 10 runs (192 to 202 atoms): 101 to 412 s each on 16 vCPUs (AMD EPYC, AMD EPYC 9755, Intel Xeon).", "search for low forms with the learned potential PET-MAD and D3(BJ), 7 runs (192 to 202 atoms): 1,888 to 7,269 s each on 16 vCPUs (AMD EPYC, Intel Xeon).", "search for low forms with the learned potential PET-MAD and D3(BJ) (196 atoms): 4,768 s on 32 vCPUs (AMD EPYC).", "rev-vdW-DF2 single point in our DFT code, with a search for lower electronic states, 5 runs (192 to 202 atoms): 75 to 223 s each on 16 vCPUs (AMD EPYC, AMD EPYC 9755).", "RPBE single point in our DFT code, with a search for lower electronic states, 5 runs (192 to 202 atoms): 63 to 175 s each on 16 vCPUs (AMD EPYC, AMD EPYC 9755, Intel Xeon).", "HSE06-D3(BJ) single point in our DFT code, with a search for lower electronic states (196 atoms): 17 s on one H200.", "ωB97M-V single point in our DFT code, with a search for lower electronic states (196 atoms): 52 s on one H200.", "HSE06-D3(BJ) single point in our DFT code, with a search for lower electronic states (199 atoms): 47 s on one H100.", "ωB97M-V single point in our DFT code, with a search for lower electronic states (199 atoms): 61 s on one H100.", "HSE06-D3(BJ) single point in our DFT code, with a search for lower electronic states, 3 runs (192 to 202 atoms): 418 to 860 s each on 16 vCPUs (AMD EPYC, Intel Xeon).", "a run of our DFT code that needed more memory (202 atoms): 1,231 s on 16 vCPUs (Intel Xeon).", "ωB97M-V single point in our DFT code, with a search for lower electronic states (202 atoms): 1,244 s on 32 vCPUs (Intel Xeon).", "search for a molecule's low forms with the learned potential OrbMol-v2, 4 runs (2 to 10 atoms): 11 to 23 s each on 8 vCPUs (AMD EPYC, Intel Xeon).", "r²SCAN+rVV10 relaxation of a molecule in our DFT code, with the learned potential OrbMol-v2 choosing the steps, 4 runs (2 to 10 atoms): 12 to 24 s each on 16 vCPUs (AMD EPYC).", "r²SCAN+rVV10 single point of a molecule in our DFT code, with a search for lower electronic states, 4 runs (2 to 10 atoms): 29 to 54 s each on 8 vCPUs (AMD EPYC, Intel Xeon).", "rev-vdW-DF2 single point of a molecule in our DFT code, with a search for lower electronic states, 4 runs (2 to 10 atoms): 18 to 31 s each on 8 vCPUs (AMD EPYC).", "RPBE single point of a molecule in our DFT code, with a search for lower electronic states, 4 runs (2 to 10 atoms): 9 to 16 s each on 8 vCPUs (AMD EPYC).", "HSE06-D3(BJ) single point of a molecule in our DFT code, with a search for lower electronic states, 3 runs (2 to 5 atoms): 19 to 28 s each on 8 vCPUs (AMD EPYC).", "ωB97M-V single point of a molecule in our DFT code, with a search for lower electronic states, 3 runs (2 to 5 atoms): 63 to 72 s each on 8 vCPUs (AMD EPYC).", "ωB97M-V single point in our DFT code, with a search for lower electronic states, 2 runs (192 atoms): 1,727 to 2,219 s each on 16 vCPUs (AMD EPYC).", "HSE06-D3(BJ) single point of a molecule in our DFT code, with a search for lower electronic states (10 atoms): 9 s on one H200.", "ωB97M-V single point of a molecule in our DFT code, with a search for lower electronic states (10 atoms): 16 s on one H200.", "r²SCAN+rVV10 single point of the bulk crystal in our DFT code, with a search for lower electronic states (8 atoms): 4 s on 16 vCPUs (AMD EPYC).", "rev-vdW-DF2 single point of the bulk crystal in our DFT code, with a search for lower electronic states (8 atoms): 4 s on 16 vCPUs (AMD EPYC).", "RPBE single point of the bulk crystal in our DFT code, with a search for lower electronic states (8 atoms): 3 s on 16 vCPUs (AMD EPYC).", "HSE06-D3(BJ) single point of the bulk crystal in our DFT code, with a search for lower electronic states (8 atoms): 42 s on 16 vCPUs (AMD EPYC).", "ωB97M-V single point of the bulk crystal in our DFT code, with a search for lower electronic states (8 atoms): 23 s on one H200."]}